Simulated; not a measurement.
{"molecule": "Ir(NH2)2", "what": "The cross section and rate for the ionisation of diamidoiridium by electrons, with its polarisability, in the gas", "formula": "H4IrN2", "ligands": {"NH2": "amido"}, "about": "Each species is calculated as one molecule in vacuum, in its lowest form found. Molecules are chosen to fill series, and some have never been made.", "series": ["The ions of M(NH2)2, in the gas", "The ions of Ir(NH2)X, in the gas", "The ions of IrX2, in the gas", "The ions of IrF₂₋ₙ(NH2)ₙ, in the gas", "The ions of IrCl₂₋ₙ(NH2)ₙ, in the gas", "The ions of Ir(NH2)ₙ, in the gas"], "method": {"structure": "The lowest form found of the neutral, a doublet, from starts that the learned potential OrbMol-v2 proposed. It was relaxed in ωB97X-D3(BJ), in PySCF.", "cross_section": "The binary-encounter-Bethe (BEB) model of Kim and Rudd (Phys. Rev. A 50, 3954), a formula with no fitted constant, on the binding and kinetic energies of Hartree–Fock orbitals from PySCF 2.15.1. Those are in def2-TZVP. The level with the largest share (94%) of the orbital that ωB97X-D3(BJ)'s ion lacks is moved to ωB97M-V's vertical ionisation energy, as is any that lies above that, and the others keep Hartree–Fock's energies, which are often too deep. The rates depend strongly on those levels, so they're rougher than the peak. It's the total over all the ions that a collision gives, but leaves out excitation followed by autoionisation. Orbitals of like energies are listed together. Atoms beyond Ne have that basis uncontracted, and SBKJC core potentials, after Huo and Kim (Chem. Phys. Lett. 319, 576). Ionisation from those cores is left out.", "on_G₀W₀'s_levels": "The same sum, on ωB97X-D3(BJ)'s orbitals in that basis, with their binding energies from PySCF's G₀W₀ (density-fitted, by analytic continuation), and with no level moved. Each estimates a band of the photoelectron spectrum, without spin–orbit coupling, though beyond about 20 eV a real band often breaks up into satellites. Levels that DFT puts deeper than 40 eV only keep DFT's energies, and are marked so. A level's make-up is Löwdin's, in the free atoms' orbitals. Each spin has levels of its own, which only roughly stand for the ion's multiplets.", "dipole_and_polarisability": "ωB97M-V without its VV10 term, in PySCF, with all electrons in x2c-TZVPPall and diffuse functions. The polarisability is the electronic part alone, from the dipole in small static fields."}, "checks_against_measurements": ["On 1 measured peak cross section of a transition metal's compound, BEB on Hartree–Fock's levels is off by 0.30 Å² (2.0%), but that is too few to judge. BEB on G₀W₀'s levels is off by 9.7%.", "The rates, and the cross sections away from the peak, aren't checked.", "On 23 measured first photoelectron bands of transition metals' compounds (mostly closed shells), G₀W₀ is off by a mean of 0.25 eV (2.6%) and at most 0.7 eV, which passes the limit of 5% that was set beforehand. Their deeper levels aren't checked.", "On 16 measured polarisabilities (of hydrides, halides, three metallocenes and OsO4), ωB97M-V is off by a mean of 0.31 Å³ (3.6%), which passes the limit of 6% that was set beforehand, as do its trends. It had no case like this one, so this counts as unchecked."], "vertical_ionisation_energy_eV": {"ωB97M-V": 8.19, "PBE0-D3(BJ)": 8.01, "r²SCAN-D4": 7.96, "B2GP-PLYP-D3(BJ)": 8.1, "CCSD(T)": 8.07}, "Hartree–Fock_orbitals_[binding_eV,kinetic_eV,electrons]": [[9.2, 37.9, 1], [9.2, 44.7, 1, "moved to the ionisation energy"], [10.1, 36.5, 1], [10.6, 60.3, 2], [10.8, 39.4, 1], [11.2, 59.9, 2], [12.0, 39.8, 2], [12.1, 58.2, 1], [13.9, 48.0, 2], [17.5, 35.6, 2], [17.7, 43.8, 2], [18.1, 36.2, 2], [29.9, 51.6, 2], [30.6, 50.4, 2], [65.4, 60.8, 2], [66.9, 60.3, 3], [67.9, 59.7, 1], [114.1, 45.8, 2], [423.2, 601.9, 4]], "BEB_cross_section_Å²": {"10 eV": 0.213, "12 eV": 0.851, "15 eV": 2.36, "20 eV": 4.73, "30 eV": 8.03, "50 eV": 10.7, "70 eV": 11.3, "100 eV": 11.1, "200 eV": 8.94, "500 eV": 5.35, "1000 eV": 3.27}, "its_peak": {"eV": 76, "Å²": 11.3}, "BEB_rate_coefficient_for_Maxwellian_electrons_m³_per_s": {"kT = 2 eV": {"value": 4.5e-16, "with_the_methods'_highest_and_lowest_ionisation_energies": [4.5e-16, 4.8e-16]}, "kT = 3 eV": {"value": 3.2e-15, "with_the_methods'_highest_and_lowest_ionisation_energies": [3.2e-15, 3.3e-15]}, "kT = 5 eV": {"value": 1.8e-14, "with_the_methods'_highest_and_lowest_ionisation_energies": [1.8e-14, 1.8e-14]}, "kT = 10 eV": {"value": 8.5e-14, "with_the_methods'_highest_and_lowest_ionisation_energies": [8.5e-14, 8.5e-14]}}, "on_G₀W₀'s_levels": {"G₀W₀_levels_[binding_eV,kinetic_eV,electrons,make-up]": [[8.0, 39.3, 1, "49% Ir 5d, 39% Ir 6s"], [8.4, 37.4, 1, "43% Ir 6s, 41% Ir 5d"], [8.6, 58.6, 2, "95% Ir 5d"], [9.1, 58.8, 2, "94% Ir 5d"], [9.6, 41.8, 1, "68% N 2p, 22% Ir 5d"], [9.9, 40.3, 1, "91% N 2p"], [10.0, 54.3, 1, "79% Ir 5d, 21% N 2p"], [11.4, 43.2, 2, "70% N 2p, 25% Ir 5d"], [12.8, 49.4, 2, "74% N 2p"], [15.9, 44.5, 2, "60% N 2p, 25% Ir 5d"], [16.6, 36.6, 4, "64% N 2p, 30% H 1s"], [26.3, 52.0, 4, "63% N 2s, 29% H 1s"], [58.7, 61.1, 2, "100% Ir 5p", "DFT's"], [59.8, 60.6, 4, "98% Ir 5p", "DFT's"], [102.7, 46.9, 2, "98% Ir 5s", "DFT's"], [392.3, 601.4, 4, "100% N 1s", "DFT's"]], "BEB_cross_section_Å²": {"8 eV": 0.00384, "10 eV": 0.649, "12 eV": 1.89, "15 eV": 3.82, "20 eV": 6.69, "30 eV": 10.4, "50 eV": 13.1, "70 eV": 13.6, "100 eV": 13.2, "200 eV": 10.5, "500 eV": 6.18, "1000 eV": 3.75}, "its_peak": {"eV": 70, "Å²": 13.6}, "BEB_rate_coefficient_for_Maxwellian_electrons_m³_per_s": {"kT = 2 eV": 9e-16, "kT = 3 eV": 5.4e-15, "kT = 5 eV": 2.7e-14, "kT = 10 eV": 1.1e-13}, "agreement": "Its first level, at 7.96 eV, is 3% below ωB97M-V's vertical ionisation energy without its spin–orbit shift. Its peak is 20% above that on Hartree–Fock's levels, and its rate at kT = 3 eV is 72% above theirs."}, "in_ωB97M-V": {"dipole_moment_D": 1.23, "mean_polarisability_Å³": 9.59}, "atoms_in_ωB97X-D3(BJ)_Å": "Ir 0.000 0.000 0.000; N -1.421 -1.095 -0.551; H -2.266 -0.757 -0.995; H -1.570 -2.044 -0.230; N 1.106 1.172 0.963; H 1.706 0.891 1.730; H 1.010 2.180 0.965", "run_times": ["ωB97X-D3(BJ) relaxations of a neutral species, with its vibrations, and its single points in four functionals and with spin–orbit coupling, and its ions at that structure, its Hartree–Fock orbitals and its dipole in small fields, in PySCF (7 atoms): 968 s on 4 vCPUs (AMD EPYC).", "ωB97X-D3(BJ) single points of a neutral and its cation, with the neutral's Hartree–Fock orbitals and G0W0 levels, in PySCF (7 atoms): 23 s on 4 vCPUs (AMD EPYC)."]}